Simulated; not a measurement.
{"series": "recombinative desorption, as the reaction changes (crystal: InN; face: (10-10); cover of the other sites: none; site: two top atoms that face each other across a trough)", "what_changes": "the reaction", "about": "These values are gathered from the members' own records, and the series may have further members that aren't given here. A pair of members is compared in the methods that have both. The methods disagree on it if two put it in opposite orders, each by more than any stated margin, and it's otherwise too close to tell if one is within that margin. Signs are counted likewise. A percentage is null where the mean size is within the margin. Agreement between methods doesn't show that they're right.", "quantities": [{"quantity": "the barrier from the lowest earlier minimum on the surface to the saddle, in eV", "methods_and_checks": ["Plane-wave PAW DFT on slabs in the DFT code, with no zero-point terms. A learned potential proposed the structures, r²SCAN+rVV10 converged them, and any other method is a single point on those. This sort of step missed our check against measurements. Against 6 measured barriers to the desorption of H₂ from Si, Ge and diamond, and of HCl and HBr from Ge, with zero-point terms added and the lowest of our mechanisms for each, r²SCAN+rVV10 was off by 0.33 eV on average (15% of their mean size), and too high in 4. On the same structures the error was 0.34 eV (15%) in HSE06-D3(BJ), 0.43 eV (19%) in rev-vdW-DF2, 0.49 eV (21%) in RPBE. Of 8 differences over 0.3 eV between those cases, r²SCAN+rVV10 had the right sign in 8, and was off by 0.63 eV (39%) on average. Most of the references rest on desorption peaks with an assumed prefactor, and are uncertain by about 15%. The largest misses, on diamond, are each for one mechanism. RPBE has no dispersion term, so can put a state that dispersion binds, as it does a large adsorbed molecule, far too high. The methods' agreement is therefore also counted without it."], "members": [{"member": "CH₃* + H* → CH₄(g), at two top atoms that face each other across a trough (In–CH₃ and N–H)", "r²SCAN+rVV10": 1.64, "HSE06-D3(BJ)": 1.73, "rev-vdW-DF2": 1.58, "RPBE": 1.66}, {"member": "Cl* + H* → HCl(g), at two top atoms that face each other across a trough (In–Cl and N–H)", "note": "The path rises with no saddle."}, {"member": "C₂H₅* + H* → C₂H₆(g), at two top atoms that face each other across a trough (In–C₂H₅ and N–H)", "r²SCAN+rVV10": 1.6, "HSE06-D3(BJ)": 1.69, "rev-vdW-DF2": 1.54, "RPBE": 1.71}, {"member": "H* + H* → H₂(g), at two top atoms that face each other across a trough (In–H and N–H)", "r²SCAN+rVV10": 1.53, "HSE06-D3(BJ)": 1.62, "rev-vdW-DF2": 1.42, "RPBE": 1.48}], "agreement": {"margin": 0.03, "all methods but RPBE": {"on_each_member's_sign": {"agree": 3, "disagree": 0}, "on_each_pair's_order": {"agree": 3, "disagree": 0}}, "all methods": {"on_each_member's_sign": {"agree": 3, "disagree": 0}, "on_each_pair's_order": {"agree": 2, "disagree": 1}}, "HSE06-D3(BJ) against r²SCAN+rVV10": {"on_each_member's_sign": {"agree": 3, "disagree": 0}, "on_each_pair's_order": {"agree": 3, "disagree": 0}, "mean_difference": 0.09, "mean_absolute_difference_as_percent_of_the_mean_size": 5.7, "mean_absolute_difference_in_changes_between_members_as_percent_of_their_mean_size": 0.0}, "rev-vdW-DF2 against r²SCAN+rVV10": {"on_each_member's_sign": {"agree": 3, "disagree": 0}, "on_each_pair's_order": {"agree": 3, "disagree": 0}, "mean_difference": -0.0767, "mean_absolute_difference_as_percent_of_the_mean_size": 4.8, "mean_absolute_difference_in_changes_between_members_as_percent_of_their_mean_size": 45.5}, "RPBE against r²SCAN+rVV10": {"on_each_member's_sign": {"agree": 3, "disagree": 0}, "on_each_pair's_order": {"agree": 2, "disagree": 1}, "mean_difference": 0.0267, "mean_absolute_difference_as_percent_of_the_mean_size": 3.8, "mean_absolute_difference_in_changes_between_members_as_percent_of_their_mean_size": 145.5}}}, {"quantity": "the largest rise on the whole way from the reactants to the products, any desorption included, in eV", "methods_and_checks": ["Plane-wave PAW DFT on slabs in the DFT code, with no zero-point terms. A learned potential proposed the structures, r²SCAN+rVV10 converged them, and any other method is a single point on those. This sort of step missed our check against measurements. Against 6 measured barriers to the desorption of H₂ from Si, Ge and diamond, and of HCl and HBr from Ge, with zero-point terms added and the lowest of our mechanisms for each, r²SCAN+rVV10 was off by 0.33 eV on average (15% of their mean size), and too high in 4. On the same structures the error was 0.34 eV (15%) in HSE06-D3(BJ), 0.43 eV (19%) in rev-vdW-DF2, 0.49 eV (21%) in RPBE. Of 8 differences over 0.3 eV between those cases, r²SCAN+rVV10 had the right sign in 8, and was off by 0.63 eV (39%) on average. Most of the references rest on desorption peaks with an assumed prefactor, and are uncertain by about 15%. The largest misses, on diamond, are each for one mechanism. RPBE has no dispersion term, so can put a state that dispersion binds, as it does a large adsorbed molecule, far too high. The methods' agreement is therefore also counted without it."], "members": [{"member": "CH₃* + H* → CH₄(g), at two top atoms that face each other across a trough (In–CH₃ and N–H)", "r²SCAN+rVV10": 1.64, "HSE06-D3(BJ)": 1.73, "rev-vdW-DF2": 1.58, "RPBE": 1.66}, {"member": "Cl* + H* → HCl(g), at two top atoms that face each other across a trough (In–Cl and N–H)", "note": "No saddle was found.", "r²SCAN+rVV10": 3.14, "HSE06-D3(BJ)": 3.22, "rev-vdW-DF2": 2.84, "RPBE": 2.51}, {"member": "C₂H₅* + H* → C₂H₆(g), at two top atoms that face each other across a trough (In–C₂H₅ and N–H)", "r²SCAN+rVV10": 1.6, "HSE06-D3(BJ)": 1.69, "rev-vdW-DF2": 1.54, "RPBE": 1.71}, {"member": "H* + H* → H₂(g), at two top atoms that face each other across a trough (In–H and N–H)", "r²SCAN+rVV10": 1.63, "HSE06-D3(BJ)": 1.73, "rev-vdW-DF2": 1.44, "RPBE": 1.48}], "agreement": {"margin": 0.03, "all methods but RPBE": {"on_each_member's_sign": {"agree": 4, "disagree": 0}, "on_each_pair's_order": {"agree": 4, "disagree": 1, "too_close_to_tell": 1}}, "all methods": {"on_each_member's_sign": {"agree": 4, "disagree": 0}, "on_each_pair's_order": {"agree": 3, "disagree": 2, "too_close_to_tell": 1}}, "HSE06-D3(BJ) against r²SCAN+rVV10": {"on_each_member's_sign": {"agree": 4, "disagree": 0}, "on_each_pair's_order": {"agree": 4, "disagree": 0, "too_close_to_tell": 2}, "mean_difference": 0.09, "mean_absolute_difference_as_percent_of_the_mean_size": 4.5, "mean_absolute_difference_in_changes_between_members_as_percent_of_their_mean_size": 1.3}, "rev-vdW-DF2 against r²SCAN+rVV10": {"on_each_member's_sign": {"agree": 4, "disagree": 0}, "on_each_pair's_order": {"agree": 4, "disagree": 0, "too_close_to_tell": 2}, "mean_difference": -0.153, "mean_absolute_difference_as_percent_of_the_mean_size": 7.6, "mean_absolute_difference_in_changes_between_members_as_percent_of_their_mean_size": 18.4}, "RPBE against r²SCAN+rVV10": {"on_each_member's_sign": {"agree": 4, "disagree": 0}, "on_each_pair's_order": {"agree": 3, "disagree": 1, "too_close_to_tell": 2}, "mean_difference": -0.163, "mean_absolute_difference_as_percent_of_the_mean_size": 11.4, "mean_absolute_difference_in_changes_between_members_as_percent_of_their_mean_size": 51.6}}}, {"quantity": "the reaction energy, in eV", "methods_and_checks": ["Plane-wave PAW DFT on slabs in the DFT code, with no zero-point terms. A learned potential proposed the structures, r²SCAN+rVV10 converged them, and any other method is a single point on those. This sort of step missed our check against measurements. Against 6 measured barriers to the desorption of H₂ from Si, Ge and diamond, and of HCl and HBr from Ge, with zero-point terms added and the lowest of our mechanisms for each, r²SCAN+rVV10 was off by 0.33 eV on average (15% of their mean size), and too high in 4. On the same structures the error was 0.34 eV (15%) in HSE06-D3(BJ), 0.43 eV (19%) in rev-vdW-DF2, 0.49 eV (21%) in RPBE. Of 8 differences over 0.3 eV between those cases, r²SCAN+rVV10 had the right sign in 8, and was off by 0.63 eV (39%) on average. Most of the references rest on desorption peaks with an assumed prefactor, and are uncertain by about 15%. The largest misses, on diamond, are each for one mechanism. RPBE has no dispersion term, so can put a state that dispersion binds, as it does a large adsorbed molecule, far too high. The methods' agreement is therefore also counted without it."], "members": [{"member": "CH₃* + H* → CH₄(g), at two top atoms that face each other across a trough (In–CH₃ and N–H)", "r²SCAN+rVV10": 1.22, "HSE06-D3(BJ)": 1.31, "rev-vdW-DF2": 1.07, "RPBE": 0.74}, {"member": "Cl* + H* → HCl(g), at two top atoms that face each other across a trough (In–Cl and N–H)", "r²SCAN+rVV10": 3.14, "HSE06-D3(BJ)": 3.22, "rev-vdW-DF2": 2.84, "RPBE": 2.51}, {"member": "C₂H₅* + H* → C₂H₆(g), at two top atoms that face each other across a trough (In–C₂H₅ and N–H)", "r²SCAN+rVV10": 1.2, "HSE06-D3(BJ)": 1.29, "rev-vdW-DF2": 1.05, "RPBE": 0.64}, {"member": "H* + H* → H₂(g), at two top atoms that face each other across a trough (In–H and N–H)", "r²SCAN+rVV10": 1.63, "HSE06-D3(BJ)": 1.73, "rev-vdW-DF2": 1.44, "RPBE": 1.31}], "agreement": {"margin": 0.03, "all methods but RPBE": {"on_each_member's_sign": {"agree": 4, "disagree": 0}, "on_each_pair's_order": {"agree": 5, "disagree": 0, "too_close_to_tell": 1}}, "all methods": {"on_each_member's_sign": {"agree": 4, "disagree": 0}, "on_each_pair's_order": {"agree": 5, "disagree": 0, "too_close_to_tell": 1}}, "HSE06-D3(BJ) against r²SCAN+rVV10": {"on_each_member's_sign": {"agree": 4, "disagree": 0}, "on_each_pair's_order": {"agree": 5, "disagree": 0, "too_close_to_tell": 1}, "mean_difference": 0.09, "mean_absolute_difference_as_percent_of_the_mean_size": 5.0, "mean_absolute_difference_in_changes_between_members_as_percent_of_their_mean_size": 1.0}, "rev-vdW-DF2 against r²SCAN+rVV10": {"on_each_member's_sign": {"agree": 4, "disagree": 0}, "on_each_pair's_order": {"agree": 5, "disagree": 0, "too_close_to_tell": 1}, "mean_difference": -0.198, "mean_absolute_difference_as_percent_of_the_mean_size": 11.0, "mean_absolute_difference_in_changes_between_members_as_percent_of_their_mean_size": 7.9}, "RPBE against r²SCAN+rVV10": {"on_each_member's_sign": {"agree": 4, "disagree": 0}, "on_each_pair's_order": {"agree": 5, "disagree": 0, "too_close_to_tell": 1}, "mean_difference": -0.498, "mean_absolute_difference_as_percent_of_the_mean_size": 27.7, "mean_absolute_difference_in_changes_between_members_as_percent_of_their_mean_size": 16.2}}}]}